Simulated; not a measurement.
{"formula": "LaIrSe3", "space_group": "Pnma", "property": "effective masses", "method": {"name": "r²SCAN without spin–orbit coupling or phonons, as the bare bands' conductivity masses, averaged over each edge's carriers at 300 K", "program": "The DFT code and BoltzTraP2 26.3.1", "known_error": "In our tests against HSE06 with spin–orbit coupling, r²SCAN's mean masses were 8% off for the electrons of 12 semiconductors and 13% off for the holes of nine, which were mostly too light."}, "notes": ["A carrier's mass is the harmonic mean over directions.", "The distance to the next band is the least at one k-point, among the states within 0.1 eV of the edge.", "Spin–orbit coupling on its heavy atoms can change the masses markedly.", "Coordinates of k are in the reciprocal axes of the conventional cell."], "caution": "Some of these results are doubtful; see the notes after them.", "structure": {"cell": {"a": 8.265, "b": 3.998, "c": 13.565}, "sites": [["La", "4c", 0.1096, 0.25, 0.1705], ["Ir", "4c", 0.3253, 0.25, 0.9526], ["Se", "4c", 0.0045, 0.25, 0.4009], ["Se", "4c", 0.1764, 0.25, 0.7893], ["Se", "4c", 0.3465, 0.25, 0.5006]], "relaxed_in": "r²SCAN", "starting_structure": "a calculated one from the Open Quantum Materials Database"}, "values": {"electron_mass_mₑ": 0.68, "electron_masses_by_direction_mₑ": {"along b": 0.41, "along a": 0.84, "along c": 1.3}, "electron_density_of_states_mass_mₑ": 0.74, "effective_density_of_conduction_states_at_300_K_per_cm3": 1.6e+19, "conduction_bottom_at": "Γ", "distance_to_the_next_conduction_band_eV": 0.17, "hole_mass_mₑ": 0.99, "hole_masses_by_direction_mₑ": {"along b": 0.6, "along c": 1.4, "along a": 1.6}, "hole_density_of_states_mass_mₑ": 2.2, "effective_density_of_valence_states_at_300_K_per_cm3": 8e+19, "valence_top_at": "near k = (0.25, 0, 0.22)", "distance_to_the_next_valence_band_eV": 0.0}, "ground_state": {"method": "r²SCAN", "program": "dft", "energy_above_hull_meV_per_atom": 26, "magnetic_order": "none"}, "notes_on_the_results": {"notes": ["HSE06 puts the valence top at Γ, so the holes' masses may differ from these.", "The remaining notes are on the crystal's structure and ground state.", "At its size, the gap in r²SCAN is typically 20 to 40% too narrow, by our tests, and can be under half the real one."]}, "run_times": {"this_property": ["r²SCAN single point with band energies, 6 runs (20 atoms, 60 k-points): from 15 s (bands at 36 k-points) to 65 s (bands at 320 k-points) on 16 vCPUs (AMD EPYC), summing to 4.4 min.", "r²SCAN single point with band energies (20 atoms, 60 k-points, bands at 1 k-point): 26 s on 4 vCPUs (Intel Xeon).", "BoltzTraP2, band interpolation and Boltzmann transport (20 atoms, 7 bands, 688 irreducible k-points): 22 s on 4 vCPUs (AMD EPYC).", "Together these used 74 vCPU-minutes."]}}